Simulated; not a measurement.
{"fragment": "SiH3N(CH3)2", "formula": "SiC2H9N", "covered_by": "N(CH3)2*, 4 in the cell, or 3.5 a nm²", "face": "NiSi(111)", "about": "Part of a network of reactions for the thermal atomic layer deposition of NiSi on itself. The slab was cut from the crystal at rev-vdW-DF2's lattice (a = 5.156, b = 3.364, c = 5.600 Å), and is 8.2 Å thick, with its lowest 57% of atoms held and Ni and Si outermost. In rev-vdW-DF2 it had the lowest surface energy, by only 1 to 3%, of 39 endings of 9 low-index faces that aren't polar, each in its smallest cell, at chemical potentials midway between those of the film's equilibria with its two neighbouring solids. In rev-vdW-DF2's tests of this slab with Cl, CO and an adatom, a finer k-mesh than the energies' moved an energy of adsorption by up to 0.01 eV (0.8%), a wider cell (where the site was the same) by 0.009 eV (0.7%), and more held layers by 0.03 eV (2.3%), where the percentages are of those energies' mean size.", "method": "Plane-wave PAW DFT in our DFT code. rev-vdW-DF2 made the structures and vibrations, from starts that learned potentials proposed, and r²SCAN+rVV10, optB88-vdW and RPBE are single points on those structures. optB88-vdW is close kin to rev-vdW-DF2, so their agreement shows little. RPBE has no dispersion, so it binds large fragments too weakly, to the slab and to each other. A star marks what is adsorbed. Energies are electronic, with no zero-point energy unless they say so. PET-MAD ran with D3 dispersion. The slab is Ni42Si48, with its lowest 51 atoms held, in a cell of 1.16 nm² by 30 Å, with a dipole correction. Its k-mesh is 2×2 shifted for structures and 3×3 shifted for energies, which are extrapolated from a Gaussian smearing of 0.2 eV. Each energy had a search for lower electronic states. rev-vdW-DF2's also tested for a magnet, and the other methods have spin only where it found one. In a bond or a structure the slab's atoms are marked (s) and the layer's (l), and z is from the slab's highest atom under the layer alone. Atoms count as bonded within 1.22 times the sum of their covalent radii plus 0.1 Å, and hollows of different stacking aren't told apart. Wavenumbers are with the slab held still, so by the reduced mass the stretch of a bond to one of its atoms is too low, by up to about half where that atom is much the lighter. The layer is held still too, so the stretch of a heavy atom's bond to one of its light atoms can be several times too low. The layer's copies are spectators, and whatever the equation names is added to them. Every structure has that same count, which stay whole on the slab but are arranged anew, and its energy is taken against the layer alone, as its own search arranged it, which needn't be the lowest way. What is added can squeeze the spectators into the rest of a small cell, which can cost more than on a wide face at this coverage. Only a metal atom that is added, bare or in a complex, may bond to spectators, and not if one of its ligands is their like. Any other bond to one counts as another species, and so as another step. Whether such a layer would form, or last at a process's temperature, isn't tested here.", "the_layer_alone_in_rev-vdW-DF2": {"copies_by_their_bonds": {"N to 1 Si": 4}}, "known_errors": ["Against 9 binding energies of H, O and small molecules on Ru, Rh and Ir, derived from measurements, the mean absolute error was 0.33 eV (29% of the mean size) in rev-vdW-DF2, 0.49 (43%) in r²SCAN+rVV10, 0.33 (29%) in optB88-vdW and 0.29 (25%) in RPBE. In rev-vdW-DF2, all of them were too strong. RPBE's error is mostly that of NH₃ and two alkanes, which it binds too weakly or not at all. In rev-vdW-DF2, 7 differences between them of over 0.2 eV (0.61 on average) were 25% off, and 100% had the right sign. So rev-vdW-DF2 missed our pass mark (0.2 eV and 25%, with differences under 50% off and 85% right in sign). Trends between faces are barely tested. No measured case had a halogen, a precursor or a large ligand, or was on Mo or a compound.", "That check is of clean faces. Among spectators only two values were checked, water's binding among O on Ru and CO's barrier to burning among O on Rh (with 0.44 of a layer, against the measured 0.5), and the mean absolute error was 0.18 eV (20% of the mean size) in rev-vdW-DF2, 0.33 (37%) in r²SCAN+rVV10, 0.18 (21%) in optB88-vdW and 0.27 (30%) in RPBE. These are too few for a pass.", "A lower arrangement may exist. A fragment that is no step's reactant has seldom had such a start.", "Of 161 random states and tops on covered faces, a search twice as long from another seed found one lower by over 0.1 eV for 29 (18%), by 1.12 eV at most, and only a higher one for 25. It found one for 1 of the 2 that had none.", "In 14 random cases with no spin in the narrower cells, VASP's r²SCAN+rVV10 gave the saddles' heights over their two ends within 0.008 eV of this program's on average (1.0% of their mean size), and 0.04 eV at worst."], "search": "The learned potential PET-MAD relaxed 56 starts, and then 96 changes to the lowest. The starts brought the free molecule down onto the layer or into a hole in it, or took its poses from the clean face, so a lower form may lie behind a barrier. Some were set aside, as it broke up (3 starts). Another learned potential relaxed the lowest again. DFT relaxed 5 of the proposed structures.", "reaction": "SiH3N(CH3)2(g) → SiH3N(CH3)2*", "its_energy_eV": {"covered": {"rev-vdW-DF2": -0.37, "r²SCAN+rVV10": -0.41, "optB88-vdW": -0.53, "RPBE": 0.47, "range": "1.00 eV, 225% of their mean size (0.16 eV without RPBE)", "signs": "differ, but only by RPBE's"}, "clean": {"rev-vdW-DF2": -1.21, "r²SCAN+rVV10": -1.4, "optB88-vdW": -1.24, "RPBE": -0.09}}, "rise_from_the_clean_face_eV": {"rev-vdW-DF2": 0.85, "r²SCAN+rVV10": 0.98, "optB88-vdW": 0.71, "RPBE": 0.56, "range": "0.42 eV, 54% of their mean size (0.27 eV without RPBE)", "signs": "agree"}, "entrance": {"about": "A rough estimate of what it costs to get through the layer. PET-MAD pressed the molecule through the layer onto the slab and lifted it off in several ways, and DFT relaxed only the highest point of the lowest one or two, with the height of its centre held and springs that keep its bonds from stretching far, which can raise it. A point whose layer then moved by over 0.8 Å is passed over, so the easiest way in may be lower. It lay 1.9 Å from the slab. That is no saddle, it includes any rearranging of the layer, and the factor has no entropy. In rev-vdW-DF2 it takes 1.2 eV/Å to hold it there, so it's on a steep slope, and the top lies elsewhere. The layer moved by up to 0.4 Å in that relaxation, so a point further in may lie higher.", "above_the_free_molecule_eV": {"r²SCAN+rVV10": 0.33, "optB88-vdW": 0.51, "RPBE": 1.94, "signs": "agree"}, "°C": [200, 300, 400], "log10_Boltzmann_factor": {"rev-vdW-DF2": [-5.5, -4.6, -3.9], "r²SCAN+rVV10": [-3.6, -2.9, -2.5], "optB88-vdW": [-5.4, -4.5, -3.8], "RPBE": [-20.6, -17.0, -14.5], "range": [17.0, 14.1, 12.0], "range_without_RPBE": [1.9, 1.7, 1.4]}}, "in_rev-vdW-DF2": {"bonded": "it lies clear of the slab", "bonded_on_the_clean_face": "N to 1 Si", "bonds_to_the_slab_Å": "none, and the nearest contact is 3.02 Å", "own_bonds_Å": {"C1–N5": 1.45, "N5–C6": 1.46, "N5–Si10": 1.73, "Si10–H11": 1.49, "Si10–H12": 1.5, "Si10–H13": 1.49}, "bader_charge_e": -0.01, "bader_charges_e": {"C1": 0.35, "N5": -1.45, "C6": 0.34, "Si10": 2.76}, "work_function_eV": {"the_layer_alone": 3.69, "with_it": 3.77}, "wavenumbers_cm-1": "19 45 53 66 75 123 165 182 252 273 297 361 657 668 699 892 941 946 986 1047 1081 1126 1169 1261 1388 1411 1418 1429 1450 1468 2078 2150 2162 2846 2875 2908 2921 2992 2999", "to_the_nearest_spectators_Å": ["H7–H(l) 2.13", "H7–H(l) 2.44", "H4–H(l) 2.65"], "structure_Å": "C1 0.00 0.00 5.33; H2 -0.07 0.47 6.32; H3 0.19 -1.08 5.47; H4 0.88 0.42 4.81; N5 -1.21 0.26 4.55; C6 -1.15 -0.30 3.21; H7 -0.28 0.10 2.66; H8 -1.06 -1.41 3.20; H9 -2.05 -0.03 2.64; Si10 -2.73 0.40 5.36; H11 -3.71 0.95 4.37; H12 -3.30 -0.89 5.88; H13 -2.55 1.32 6.52; H(l) 0.22 2.11 3.14; H(l) 1.42 -1.65 2.73; H(l) 3.07 0.39 3.31"}, "notes": ["SiH3N(CH3)2* is bound differently on the clean face (N to 1 Si), so the two faces' values are of unlike states."], "doubts": ["Some of these results are doubtful; see the notes after them."], "notes_on_the_results": {"doubts": ["In rev-vdW-DF2 2 of 5 starts of SiH3N(CH3)2* didn't stay as they were. The lowest of those became SiH2N(CH3)2* + H*, 0.75 eV above the given state, which may be short-lived.", "In rev-vdW-DF2 1 of 5 starts of SiH3N(CH3)2* on the clean face didn't stay as they were. The lowest of those became SiH2N(CH3)2* + H*, 0.48 eV below the given state, which may be short-lived.", "On PET-MAD 13 of 112 starts of SiH3N(CH3)2* on the clean face broke up, so it may split as it lands. Its state is only the lowest that stayed whole."]}, "run_times": ["a search for a fragment's layers with the learned potential PET-MAD (162 atoms): 6,460 s on 16 vCPUs (AMD EPYC).", "anneals by molecular dynamics, and relaxations with a learned potential, and not DFT (126 atoms): 98 s on one shared H100.", "relaxations with a learned potential, and not DFT, 2 runs (126 to 139 atoms): 2 s each on one shared H100.", "rev-vdW-DF2 relaxation of a slab in our DFT code, 9 runs (126 to 139 atoms): 205 to 1,127 s each on 16 vCPUs (AMD EPYC, Intel Xeon).", "rev-vdW-DF2 single point on a slab in our DFT code, with a search for lower electronic states, 7 runs (126 to 139 atoms): 32 to 754 s each on 16 vCPUs (AMD EPYC, Intel Xeon).", "a search for a fragment's poses with the learned potential PET-MAD (103 atoms): 1,214 s on 16 vCPUs (AMD EPYC).", "a search for a fragment's poses among spectators with the learned potential PET-MAD (139 atoms): 1,520 s on 16 vCPUs (AMD EPYC).", "r²SCAN+rVV10 single point on a slab in our DFT code, with a search for lower electronic states, 4 runs (126 to 139 atoms): 158 to 539 s each on 16 vCPUs (AMD EPYC, Intel Xeon).", "optB88-vdW single point on a slab in our DFT code, with a search for lower electronic states, 4 runs (126 to 139 atoms): 87 to 181 s each on 16 vCPUs (AMD EPYC, Intel Xeon).", "RPBE single point on a slab in our DFT code, with a search for lower electronic states, 4 runs (126 to 139 atoms): 43 to 129 s each on 16 vCPUs (AMD EPYC, Intel Xeon).", "rev-vdW-DF2 force constants of an adsorbate by finite differences in our DFT code, 3 runs (139 atoms): 777 to 940 s each on 16 vCPUs (Intel Xeon).", "rev-vdW-DF2 relaxation with a molecule's height held in our DFT code, with the learned potential PET-MAD choosing the steps, 2 runs (139 atoms): 225 to 319 s each on 16 vCPUs (AMD EPYC)."]}